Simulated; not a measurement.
{"formula": "AcFePdH6", "space_group": "P-6m2", "property": "band gap", "method": {"name": "HSE06, without phonons or spin–orbit coupling", "program": "dft", "known_error": "In our tests HSE06 closed several narrow gaps, of up to 0.3 eV, and an optical one of 0.75 eV. A zero can also be false where the real crystal has a lower symmetry."}, "notes": ["The run keeps the crystal's symmetry, so it could miss a gap that needs orbitals or charges to order.", "The remaining notes are on the crystal's structure and ground state.", "r²SCAN can give a metal moments that are too large, or that the real one lacks, and can choose the wrong order.", "r²SCAN puts the magnetic metals Cr, Fe and Co too low in energy beside many of their compounds, so this crystal's energy above the hull may be too high."], "values": {"band_gap_eV": 0.0}, "structure": {"cell": {"a": 4.702, "c": 4.682}, "sites": [["Ac", "1a", 0, 0, 0], ["Fe", "1d", "1/3", "2/3", 0.5], ["Pd", "1f", "2/3", "1/3", 0.5], ["H", "6n", 0.4864, 0.5136, 0.2618]], "relaxed_in": "r²SCAN", "starting_structure": "a calculated one from the Alexandria database"}, "ground_state": {"method": "r²SCAN", "program": "dft", "energy_above_hull_meV_per_atom": 37, "band_gap_eV": 0.0, "band_gap_with_spin_orbit_eV": 0.0, "magnetic_order": "antiferromagnetic"}, "run_times": {"this_property": ["HSE06 single point with band energies, 2 runs (18 atoms, 108 k-points, bands at 5 k-points, spin-polarised): 76 s to 2.6 min each on 32 vCPUs (Intel Xeon).", "PBEsol+U single point, 4 runs (18 atoms, 18 k-points, spin-polarised): 9 to 19 s each on 4 vCPUs (Intel Xeon), summing to 55 s.", "PBEsol+U search for the lowest filling of the orbitals (18 atoms, 18 k-points, spin-polarised, light settings): 85 s on 4 vCPUs (Intel Xeon).", "Together these used 2.2 vCPU-hours."]}}